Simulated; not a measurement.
{"formula": "Rb4(O2)3", "space_group": "P1", "property": "Bader charges", "method": {"name": "r²SCAN, with Bader's analysis of the density", "program": "our DFT code", "known_error": "In our tests on over 100 crystals, our DFT code's and VASP's mean charges of an element differed by 0.01 e in the median, and by about 0.3 e at most, in perchlorates, where our DFT code's match a calculation with all the electrons."}, "notes": ["Sites are numbered by element in the order of the structure's list, and are given only where an element's atoms differ by 0.05 e or more.", "A Bader charge is not an oxidation state: in a salt it's usually smaller, and in an alloy it also counts how the atoms share the space.", "Our own script averages the atoms' charges, and gives any maximum of the density on a bond between two like atoms of a non-metal or metalloid to those atoms.", "Electrons between the atoms, as in an electride, count as an atom's unless the density has a maximum there.", "The remaining notes are on the crystal's structure and ground state.", "r²SCAN can give a metal moments that are too large, or that the real one lacks, and can choose the wrong order."], "caution": "The crystal's structure or ground state is in some doubt; see the notes after the results.", "structure": {"cell": {"a": 7.86, "b": 7.918, "c": 7.929, "alpha": 108.76, "beta": 107.68, "gamma": 109.5}, "sites": [["Rb", "1a", 0, 0, 0], ["Rb", "1a", 0.0148, 0.5128, 0.009], ["Rb", "1a", 0.1264, 0.4082, 0.5231], ["Rb", "1a", 0.4009, 0.2871, 0.8976], ["Rb", "1a", 0.5059, 0.8895, 0.6077], ["Rb", "1a", 0.5258, 0.9097, 0.1191], ["Rb", "1a", 0.6036, 0.3811, 0.4903], ["Rb", "1a", 0.9006, 0.7829, 0.3974], ["O", "1a", 0.0117, 0.6827, 0.7215], ["O", "1a", 0.1992, 0.8291, 0.7649], ["O", "1a", 0.2536, 0.9517, 0.3081], ["O", "1a", 0.2696, 0.0887, 0.481], ["O", "1a", 0.2954, 0.424, 0.2389], ["O", "1a", 0.4493, 0.5872, 0.2526], ["O", "1a", 0.5613, 0.6378, 0.8079], ["O", "1a", 0.7005, 0.6615, 0.9816], ["O", "1a", 0.7255, 0.1863, 0.003], ["O", "1a", 0.7743, 0.3269, 0.1916], ["O", "1a", 0.8079, 0.1296, 0.5393], ["O", "1a", 0.957, 0.1488, 0.7009]], "relaxed_in": "r²SCAN", "starting_structure": "a measured one from the Crystallography Open Database"}, "values": {"mean_charges_e": {"Rb": 0.86, "O": -0.57}, "charges_of_unlike_sites_e": {"O1": -0.59, "O2": -0.58, "O3": -0.59, "O4": -0.57, "O5": -0.59, "O6": -0.58, "O7": -0.58, "O8": -0.56, "O9": -0.58, "O10": -0.58, "O11": -0.55, "O12": -0.54}, "mean_basin_volumes_Å3": {"Rb": 25.4, "O": 15.6}}, "ground_state": {"method": "r²SCAN", "program": "our DFT code", "energy_above_hull_meV_per_atom": 0, "magnetic_order": "ferromagnetic", "kind_of_order_is_decided_in_this_method": false}, "notes_on_the_results": {"notes": ["The remaining notes are on the crystal's structure and ground state.", "The crystal's relaxation began in space group I-43d with 20 atoms in the primitive cell, and didn't keep that symmetry.", "The magnetic order is undecided, since the lowest states are too close to rank with confidence.", "The crystal's O₂ or O₃ groups have unpaired electrons, which r²SCAN spreads into a band. The superoxides of K, Rb and Cs are really insulators (Kováčik et al., 2012, arXiv:1206.1423), and this crystal may well be one too."]}, "run_times": {"this_property": ["Our DFT code, r²SCAN single point with Bader charges (40 atoms, 128 k-points, spin-polarised): 17 min on 16 vCPUs (AMD EPYC)."]}}